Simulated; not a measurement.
{"series": "Si (in place of Ru) paired with another guest in Ru", "what_changes": "the other guest", "about": "These values are gathered from the members' own records, and the series may have further members that aren't given here. A pair of members is compared in the methods that have both. The methods disagree on it if two put it in opposite orders, each by more than any stated margin, and it's otherwise too close to tell if one is within that margin. Signs are counted likewise. A percentage is null where the mean size is within the margin. Agreement between methods doesn't show that they're right.", "quantities": [{"quantity": "the greatest binding energy among the forms calculated, positive where the two attract, in eV", "methods_and_checks": ["Plane-wave PAW DFT in VASP 6.6.1, at 0 K and with no zero-point energy, in one periodic supercell of the ideal crystal. The learned potential PET-MAD proposed starts, and r²SCAN relaxed them. PBEsol and RPBE are single points on those structures, scaled to each one's own volume, and might themselves prefer others. All three share r²SCAN's corrections for a denser k-mesh and for elastic images. Against five measured pairs of substitutional metals in Cu and Ag, r²SCAN's mean error is 0.03 eV (29%), and it missed our mark on their differences, so close members may be out of order. It binds six measured pairs with interstitial guests in Nb and Ta 8 to 80% too weakly, which met our mark for two interstitials, and missed it for an interstitial with a substitutional guest. Compounds haven't been checked. In three tests in Al and Cu, a larger cell moved r²SCAN's values by 0.001 to 0.08 eV (2 to 60%)."], "members": [{"member": "C (between the sites)", "note": "r²SCAN's are 4.50 Å apart. Its own record lists doubts.", "r²SCAN": 0.133, "PBEsol": 0.12, "RPBE": 0.115}, {"member": "Cl (off-centre in a vacancy of Ru)", "note": "r²SCAN's are 3.16 Å apart. Its own record lists doubts.", "r²SCAN": 0.316, "PBEsol": 0.328, "RPBE": 0.292}, {"member": "F (off-centre in a vacancy of Ru)", "note": "r²SCAN's are 2.38 Å apart. Its own record lists doubts.", "r²SCAN": 0.408, "PBEsol": 0.454, "RPBE": 0.445}, {"member": "H (between the sites)", "note": "r²SCAN's are 3.30 Å apart.", "r²SCAN": 0.042, "PBEsol": 0.039, "RPBE": 0.037}, {"member": "N (between the sites)", "note": "r²SCAN's are 1.71 Å apart. Its own record lists doubts.", "r²SCAN": 0.495, "PBEsol": 0.414, "RPBE": 0.448}, {"member": "O (between the sites)", "note": "r²SCAN's are 1.67 Å apart. Its own record lists doubts.", "r²SCAN": 1.323, "PBEsol": 1.329, "RPBE": 1.253}, {"member": "Si (in place of Ru)", "note": "r²SCAN's are 5.02 Å apart. Its own record lists doubts.", "r²SCAN": 0.089, "PBEsol": 0.088, "RPBE": 0.079}], "agreement": {"margin": 0.02, "all methods": {"on_each_member's_sign": {"agree": 7, "disagree": 0}, "on_each_pair's_order": {"agree": 20, "disagree": 1}}, "PBEsol against r²SCAN": {"on_each_member's_sign": {"agree": 7, "disagree": 0}, "on_each_pair's_order": {"agree": 20, "disagree": 1}, "mean_difference": -0.00486, "mean_absolute_difference_as_percent_of_the_mean_size": 5.8, "mean_absolute_difference_in_changes_between_members_as_percent_of_their_mean_size": 8.9}, "RPBE against r²SCAN": {"on_each_member's_sign": {"agree": 7, "disagree": 0}, "on_each_pair's_order": {"agree": 20, "disagree": 0, "too_close_to_tell": 1}, "mean_difference": -0.0196, "mean_absolute_difference_as_percent_of_the_mean_size": 7.5, "mean_absolute_difference_in_changes_between_members_as_percent_of_their_mean_size": 8.5}}}, {"quantity": "the binding energy of the closest form calculated (r²SCAN's lowest of any within 0.15 Å of the least distance), positive where the two attract, in eV", "methods_and_checks": ["Plane-wave PAW DFT in VASP 6.6.1, at 0 K and with no zero-point energy, in one periodic supercell of the ideal crystal. The learned potential PET-MAD proposed starts, and r²SCAN relaxed them. PBEsol and RPBE are single points on those structures, scaled to each one's own volume, and might themselves prefer others. All three share r²SCAN's corrections for a denser k-mesh and for elastic images. Against five measured pairs of substitutional metals in Cu and Ag, r²SCAN's mean error is 0.03 eV (29%), and it missed our mark on their differences, so close members may be out of order. It binds six measured pairs with interstitial guests in Nb and Ta 8 to 80% too weakly, which met our mark for two interstitials, and missed it for an interstitial with a substitutional guest. Compounds haven't been checked. In three tests in Al and Cu, a larger cell moved r²SCAN's values by 0.001 to 0.08 eV (2 to 60%)."], "members": [{"member": "C (between the sites)", "note": "r²SCAN's are 2.05 Å apart. Its own record lists doubts.", "r²SCAN": -0.187, "PBEsol": -0.162, "RPBE": -0.19}, {"member": "Cl (off-centre in a vacancy of Ru)", "note": "r²SCAN's are 3.16 Å apart. Its own record lists doubts.", "r²SCAN": 0.316, "PBEsol": 0.328, "RPBE": 0.292}, {"member": "F (off-centre in a vacancy of Ru)", "note": "r²SCAN's are 2.38 Å apart. Its own record lists doubts.", "r²SCAN": 0.408, "PBEsol": 0.454, "RPBE": 0.445}, {"member": "H (between the sites)", "note": "r²SCAN's are 2.14 Å apart.", "r²SCAN": -0.243, "PBEsol": -0.225, "RPBE": -0.219}, {"member": "N (between the sites)", "note": "r²SCAN's are 1.71 Å apart. Its own record lists doubts.", "r²SCAN": 0.495, "PBEsol": 0.414, "RPBE": 0.448}, {"member": "O (between the sites)", "note": "r²SCAN's are 1.67 Å apart. Its own record lists doubts.", "r²SCAN": 1.323, "PBEsol": 1.329, "RPBE": 1.253}, {"member": "Si (in place of Ru)", "note": "r²SCAN's are 2.84 Å apart. Its own record lists doubts.", "r²SCAN": -0.008, "PBEsol": 0.014, "RPBE": -0.003}], "agreement": {"margin": 0.02, "all methods": {"on_each_member's_sign": {"agree": 6, "disagree": 0, "too_close_to_tell": 1}, "on_each_pair's_order": {"agree": 20, "disagree": 1}}, "PBEsol against r²SCAN": {"on_each_member's_sign": {"agree": 6, "disagree": 0, "too_close_to_tell": 1}, "on_each_pair's_order": {"agree": 20, "disagree": 1}, "mean_difference": 0.00686, "mean_absolute_difference_as_percent_of_the_mean_size": 7.0, "mean_absolute_difference_in_changes_between_members_as_percent_of_their_mean_size": 6.6}, "RPBE against r²SCAN": {"on_each_member's_sign": {"agree": 6, "disagree": 0, "too_close_to_tell": 1}, "on_each_pair's_order": {"agree": 20, "disagree": 0, "too_close_to_tell": 1}, "mean_difference": -0.0111, "mean_absolute_difference_as_percent_of_the_mean_size": 7.0, "mean_absolute_difference_in_changes_between_members_as_percent_of_their_mean_size": 7.6}}}]}